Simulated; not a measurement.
{"formula": "KH2SCl", "space_group": "Pmma", "property": "relaxed structure and formation energy", "method": {"name": "r²SCAN+rVV10", "program": "dft", "known_error": "On layered crystals in our tests, it missed measured formation enthalpies by 0.08 eV per atom and volumes by 1.9% on average. Its competing phases and elements may have used any of our builds. Put on one zero, their energies agreed within 0.13 meV per atom in nine of ten, but about one magnetic run in fifty ended in another state."}, "notes": ["The hull is built from a list of measured and predicted phases of these elements, in the same method. Most of those were relaxed by a learned potential and then loosely by DFT, which in a few left the potential's cell as it was.", "The formation energy leaves out zero-point energy, which matters with so much hydrogen.", "The formation energy is relative to bcc K, H₂ molecules, orthorhombic S₈ and Cl₂ molecules.", "Our list of phases has no other structure of this formula, so none was compared.", "The gap in r²SCAN+rVV10 is typically 20 to 30% too narrow, by our tests."], "values": {"formation_energy_eV_per_atom": -0.981, "energy_above_hull_meV_per_atom": 39, "cohesive_energy_eV_per_atom": 2.98, "band_gap_eV": 4.84, "gap_is_direct": false, "least_direct_gap_eV": 4.88, "density_g_per_cm3": 1.6, "volume_Å3_per_atom": 22.5, "magnetic_order": "none", "dimensions_of_bonding": 2, "is_polar": false, "nearest_neighbours_Å": {"H–S": 1.36, "H–Cl": 2.39, "K–Cl": 3.1}, "neighbours": {"K": "4 Cl at 3.10 Å and 2 S at 3.30 Å", "H": "1 S at 1.36 Å, facing 1 Cl at 2.39 Å (S–H···Cl 165°)", "S": "2 H at 1.36 Å (92° apart) and 2 K at 3.30 Å (K–S–K 81°)", "Cl": "2 H at 2.39 Å (bonded to other atoms) and 4 K at 3.10 Å"}, "lowest_mixture_of_other_formulas": [{"formula": "H2S", "space_group": "Pbcm", "share_of_atoms": 0.6, "formation_energy_eV_per_atom": -0.175, "structure_is_from": "the Materials Project"}, {"formula": "KCl", "space_group": "Fm-3m", "share_of_atoms": 0.4, "formation_energy_eV_per_atom": -2.288, "structure_is_from": "the Materials Project"}], "energy_above_that_mixture_meV_per_atom": 39}, "structure": {"cell": {"a": 8.586, "b": 4.383, "c": 5.978}, "sites": [["K", "2a", 0, 0, 0], ["H", "4k", 0.25, 0.2221, 0.4234], ["S", "2e", 0.25, 0, 0.5812], ["Cl", "2f", 0.25, 0.5, 0.08]], "relaxed_in": "r²SCAN+rVV10", "before_relaxation": {"source": "a calculated one, made by putting other elements into a structure from the Materials Project or the Crystallography Open Database and relaxing it with the learned potential PET-OMat", "space_group": "Pmma", "cell": {"a": 8.618, "b": 4.43, "c": 6.462}, "sites": [["K", "2a", 0, 0, 0], ["H", "4k", 0.25, 0.2199, 0.4469], ["S", "2e", 0.25, 0, 0.5943], ["Cl", "2f", 0.25, 0.5, 0.1192]]}}, "notes_on_the_results": {"notes": ["DFT reaches this structure both by itself and after a learned potential has taken the relaxation's first steps. No distortion of lower symmetry was looked for, except any that an order of spins or orbitals brings, so the crystal may be unstable against one.", "The strongest bonds, judged by their lengths, form layers, and the shortest contact between those is H–Cl at 2.39 Å. Between atoms other than H it is S–Cl at 3.71 Å.", "No moments survive from a start with parallel spins.", "The band gap is indirect, from the zone-boundary point k = (0, 0.5, 0) to Γ. The least direct gap lies at Γ. Here k is in the reciprocal axes of the conventional cell."]}, "run_times": {"relaxation_and_ground_state": ["r²SCAN+rVV10 single point, 2 runs (10 atoms, 54 k-points, spin-polarised): 13 to 14 s each on 4 vCPUs (Intel Xeon).", "r²SCAN+rVV10 relaxation, 3 runs (10 atoms): from 15 s (36 k-points, 7 steps) to 32 s (54 k-points, 8 steps) on 4 vCPUs (Intel Xeon), summing to 65 s.", "r²SCAN+rVV10 relaxation (10 atoms, 180 k-points, 2 steps): 8 s on 16 vCPUs (Intel Xeon).", "r²SCAN+rVV10 single point with band energies (10 atoms, 54 k-points, bands at 70 k-points): 6 s on 16 vCPUs (Intel Xeon).", "r²SCAN+rVV10 single point with band energies (10 atoms, 54 k-points, bands at 20 k-points): 12 s on 4 vCPUs (Intel Xeon).", "Together these used 11 vCPU-minutes."]}}